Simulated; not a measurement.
{"title": "Dissociative adsorption, on bare Au(111): WF₆ dissociates at its bond to F", "sort": "dissociative adsorption", "process": "Steps of this sort occur in chemical vapour and atomic layer deposition. These molecules and this surface are one of many combinations that were calculated for comparison, and need not be a working process.", "equation": "WF₆ → WF₅* + F*", "notation": "A star marks what is bound to the surface.", "surface": "bare Au(111)", "molecules": ["WF₆, tungsten hexafluoride"], "series": [{"series": "on several surfaces: WF₆ dissociates at its bond to F", "what_changes": "the surface", "here": "bare Au(111)"}, {"series": "on bare Au(111): WL₆ dissociates at its bond to L", "what_changes": "the ligand L", "here": "F"}], "method": {"slab": "The slab was cut from the bulk crystal, with 4 atomic layers. The lowest 2 are held at the bulk's places. The cell has r²SCAN+rVV10's own lattice constants. The slab lacks the real face's herringbone reconstruction. For this record DFT relaxed all but the 32 held atoms of the slab's 64 (Au₆₄), in a periodic cell of 11.60 by 11.60 Å at 120° (1.16 nm²) that is 27.5 Å high.", "dft": "Plane-wave PAW DFT in our DFT code, with a cutoff of 570 eV (around which the plane waves fade out), a 4×4 mesh of k-points shifted from Γ by 0.5 and 0.5 of a step, Gaussian smearing of 0.2 eV and a dipole correction. Each gas is one molecule in a box, at the same cutoff. Structures were converged on r²SCAN+rVV10's own forces, to 0.03 eV/Å unless a doubt says otherwise, by our optimiser, in which a learned potential only chooses the next point. Each energy is then a single point with a search for lower electronic states, magnetic ones included. The values in rev-vdW-DF2 and RPBE are such single points on r²SCAN+rVV10's structures, and not those methods' own minima or saddles. RPBE has no dispersion term, so can put a state that dispersion binds, as it does a large adsorbed molecule, far too high.", "search": "Paths were searched with the potential PET-MAD (PET-MAD-S 1.6, learned from r²SCAN without spin), with D3(BJ) added. From 6 choices of reacting atoms it relaxed 214 poses with the bonds half made, tried to climb from 32 of them to saddles, and drove the bonds from 20 other starts, and found 42 paths, repeats included. The choices were of these sorts: over one Au atom; with the molecule's W brought to an Au atom bonded to nine Au, and its F to an Au atom bonded to nine Au; with only the ligand brought to an Au atom bonded to nine Au. A second learned potential made 159 further searches for saddles and relaxed 200 poses of the adsorbed gas. The path that is given began as the second potential's proposal. 8 of the lowest paths were then tried in DFT. The record gives one that runs downhill from the gas if there is one, and otherwise the lowest, preferring those without side reactions. Each saddle has a negative curvature in DFT, and was followed down on both sides. A lower path, or another reaction altogether, may exist. Any barrier between the gas and the path's start wasn't searched for in DFT.", "zero_point_terms": "They are harmonic, from the vibrations of 8 atoms at and around the reacting bonds, with all the others held. Each is for r²SCAN+rVV10's own states, and needn't suit a method whose value is between others.", "warnings": "The optimiser's points go through the program's interface for dynamics, which can warn of a trajectory's energy whenever the search jumps to an unrelated structure. A real change of electronic state at a given structure shows against its single point, and is then listed as a doubt."}, "known_errors": ["This sort of step missed our check against measurements. Against 10 barriers from the gas to the dissociation of H₂, CH₄ and NH₃ on elemental metals, derived from experiments, r²SCAN+rVV10 was off by 0.34 eV on average (55% of their mean size), and too low in 9. Of 24 differences over 0.3 eV between those cases, r²SCAN+rVV10 had the right sign in 24, and was off by 0.26 eV (35%) on average. Most of the references are for a rigid face, where ours relaxes. That of H₂ on Ru is on the way in from the gas, where ours is a later saddle. No precursor was checked.", "In 97 random steps of this kind, searched with one potential, a second search with twice the tries found a path more than 0.1 eV lower, or one with no barrier, in 16, where barriers averaged 0.9 eV. Three slower ones hadn't ended, and neither search can find a mechanism that wasn't among its routes.", "On our structures, mostly of non-metals, VASP's single points repeated 133 of r²SCAN+rVV10's barriers to 0.008 eV on average (1% of their mean size), and 159 reaction energies to 0.012 eV (1%). A finer k-mesh moved such values by under 0.01 eV on average (under 1%), and by 0.17 eV at most.", "Energies are electronic ones, extrapolated to no smearing, with no zero-point, thermal or entropy terms and no spin–orbit coupling. They hold for this slab and coverage, and the slab's size wasn't varied for this case."], "doubts": ["Some of these results are doubtful; see the notes after them."], "reacting_bonds": {"site_and_mechanism": "over one Au atom (as the search began, since a pair that it drew together doesn't meet on the path)", "bonds_to_break": ["W65–F66"], "pairs_that_the_search_drew_together": ["W65–Au64", "F66–Au64"]}, "outcome": "One saddle was found on the path.", "values": [{"quantity": "barrier", "definition": "The energy of the saddle less that of the path's start.", "eV": {"r²SCAN+rVV10": 2.0, "rev-vdW-DF2": 2.27, "RPBE": 2.9}, "agreement": "The slab's 2 methods with dispersion span 0.27 eV, or 14% of r²SCAN+rVV10's value.", "zero_point_term_to_add_eV": {"r²SCAN+rVV10": -0.02}}, {"quantity": "saddle's energy from the gas", "definition": "The energy of the saddle less that of the reactants apart. It's negative where the saddle lies below the gas's level.", "eV": {"r²SCAN+rVV10": 1.59, "rev-vdW-DF2": 2.03, "RPBE": 3.14}, "agreement": "The slab's 2 methods with dispersion agree on the sign, and span 0.44 eV, or 28% of r²SCAN+rVV10's value. RPBE, without dispersion, has the same sign as r²SCAN+rVV10.", "zero_point_term_to_add_eV": {"r²SCAN+rVV10": -0.03}}, {"quantity": "reverse barrier", "definition": "The energy of the saddle less that of the path's end.", "eV": {"r²SCAN+rVV10": 0.06, "rev-vdW-DF2": 0.07, "RPBE": 0.1}, "agreement": "The slab's 2 methods with dispersion span 0.01 eV.", "zero_point_term_to_add_eV": {"r²SCAN+rVV10": 0.01}}, {"quantity": "largest rise", "definition": "Each method's own largest rise from one state to a later one, between the reactants and the products, among the states that it calculated. In r²SCAN+rVV10 it's from the path's start to the saddle.", "eV": {"r²SCAN+rVV10": 2.0, "rev-vdW-DF2": 2.27, "RPBE": 3.14}, "agreement": "The slab's 2 methods with dispersion span 0.27 eV, or 14% of r²SCAN+rVV10's value.", "zero_point_term_to_add_eV": {"r²SCAN+rVV10": -0.02}}, {"quantity": "adsorption energy", "definition": "The energy of the path's start less that of the reactants apart. It's negative where the gas binds, before it reacts. Only places near the reacting sites were searched.", "eV": {"r²SCAN+rVV10": -0.4, "rev-vdW-DF2": -0.24, "RPBE": 0.24}, "agreement": "The slab's 2 methods with dispersion agree on the sign, and span 0.16 eV, or 40% of r²SCAN+rVV10's value. RPBE, without dispersion, has the opposite sign to r²SCAN+rVV10.", "zero_point_term_to_add_eV": {"r²SCAN+rVV10": -0.01}}, {"quantity": "reaction energy", "definition": "The energy of the path's end less that of the reactants apart. It's negative where the step releases energy. The product is the minimum in which this path ends, and may not be the lowest.", "eV": {"r²SCAN+rVV10": 1.53, "rev-vdW-DF2": 1.96, "RPBE": 3.05}, "agreement": "The slab's 2 methods with dispersion agree on the sign, and span 0.43 eV, or 28% of r²SCAN+rVV10's value. RPBE, without dispersion, has the same sign as r²SCAN+rVV10.", "zero_point_term_to_add_eV": {"r²SCAN+rVV10": -0.04}}], "rate_constants": {"about": "log₁₀ of rates in s⁻¹ over one saddle at one site, by harmonic transition-state theory. Each takes its method's energies, and r²SCAN+rVV10's quantum vibrations of the atoms that the zero-point terms cover, with those under 50 cm⁻¹ raised to that. The spread is that of the methods with dispersion. It isn't the whole error, since tunnelling, other paths, anharmonic motion and the other atoms' entropy are left out. None is given where a barrier is too low for the theory, or from a molecule that the method binds by under 3kT. They haven't been checked against measurements, and aren't rates of growth or etching.", "tables": [{"of": "From the gas over the saddle. It's for a free site and an ideal gas at 1 Torr, and holds while adsorbed molecules mostly desorb again. None is given where they would mostly fill the site.", "rates": [{"celsius": 100, "log10_per_second": {"r²SCAN+rVV10": -20.3, "rev-vdW-DF2": -26.2, "RPBE": -41.2}, "spread_in_decades": 5.9}, {"celsius": 200, "log10_per_second": {"r²SCAN+rVV10": -15.6, "rev-vdW-DF2": -20.2, "RPBE": -32.1}, "spread_in_decades": 4.6}, {"celsius": 300, "log10_per_second": {"r²SCAN+rVV10": -12.5, "rev-vdW-DF2": -16.3, "RPBE": -26.1}, "spread_in_decades": 3.8}, {"celsius": 400, "log10_per_second": {"r²SCAN+rVV10": -10.3, "rev-vdW-DF2": -13.6, "RPBE": -21.9}, "spread_in_decades": 3.3}]}, {"of": "From the path's start over the saddle. The molecule can desorb instead, so this doesn't rank gases by how readily they react.", "rates": [{"celsius": 100, "log10_per_second": {"r²SCAN+rVV10": -14.5, "rev-vdW-DF2": -18.1, "RPBE": null}, "spread_in_decades": 3.6}, {"celsius": 200, "log10_per_second": {"r²SCAN+rVV10": -8.8, "rev-vdW-DF2": -11.7, "RPBE": null}, "spread_in_decades": 2.9}, {"celsius": 300, "log10_per_second": {"r²SCAN+rVV10": -5.1, "rev-vdW-DF2": -7.5, "RPBE": null}, "spread_in_decades": 2.4}, {"celsius": 400, "log10_per_second": {"r²SCAN+rVV10": -2.5, "rev-vdW-DF2": -4.6, "RPBE": null}, "spread_in_decades": 2.1}]}, {"of": "Backwards from the path's end over the saddle.", "rates": [{"celsius": 100, "log10_per_second": {"r²SCAN+rVV10": 11.0, "rev-vdW-DF2": 10.8, "RPBE": 10.5}, "spread_in_decades": 0.2}, {"celsius": 200, "log10_per_second": {"r²SCAN+rVV10": 11.2, "rev-vdW-DF2": 11.0, "RPBE": 10.8}, "spread_in_decades": 0.2}, {"celsius": 300, "log10_per_second": {"r²SCAN+rVV10": 11.3, "rev-vdW-DF2": 11.2, "RPBE": 11.0}, "spread_in_decades": 0.1}, {"celsius": 400, "log10_per_second": {"r²SCAN+rVV10": 11.4, "rev-vdW-DF2": 11.3, "RPBE": 11.1}, "spread_in_decades": 0.1}]}]}, "notes": ["A separate search over sites and conformers found no product of this equation alone that lies more than 0.05 eV below this path's."], "states": {"about": "All of these are r²SCAN+rVV10's, unless a key names another method. An atom's number is its place in the cell, and a bonded neighbour is any atom within about 1.3 times the sum of the covalent radii, which at a saddle can be a mere contact. Energies count from the surface before the step, with any arriving gas far away. An imaginary wavenumber is from DFT's curvature along a direction that the optimiser's model gave, so its size is a lower limit. Where a molecule has no bound empty level, its LUMO is a state of its box. A d band's centre is taken from 10 eV below the Fermi level to 5 eV above. The dipole is the whole cell's, and is positive where its positive end is on top.", "in_order": [{"state": "the surface before the step", "is": "a minimum", "bonded_neighbours_Å": {"Au64": "9 Au at 2.90 to 2.92"}, "bader_charges_e": {"Au64": -0.03}, "work_function_eV": 5.26, "d_band_centres_from_the_fermi_level_eV": {"Au64": -3.67}, "dipole_e_Å": -0.01}, {"state": "the arriving gas", "is": "a molecule of WF₆", "lengths_Å": {"W65–F66": 1.84}, "bonded_neighbours_Å": {"W65": "F71 1.84, F70 1.84, F69 1.84, F66 1.84, F67 1.84, F68 1.84", "F66": "W65 1.84"}, "bader_charges_e": {"W65": 3.51, "F66": -0.58}, "homo_lumo_gap_eV": {"r²SCAN+rVV10": 5.94}}, {"state": "the path's start", "is": "a minimum", "energy_eV": -0.4, "lengths_Å": {"W65–F66": 1.85, "W65–Au64": 4.25, "F66–Au64": 3.57}, "bonded_neighbours_Å": {"Au64": "9 Au at 2.89 to 2.91", "W65": "F68 1.84, F67 1.84, F70 1.84, F69 1.85, F66 1.85, F71 1.85", "F66": "W65 1.85"}, "bader_charges_e": {"Au64": 0.0, "W65": 3.45, "F66": -0.62, "sum over the atoms from the gas": -0.17}, "work_function_eV": 5.46, "dipole_e_Å": -0.13}, {"state": "the saddle", "is": "a saddle", "energy_eV": 1.59, "lengths_Å": {"W65–F66": 3.17, "W65–Au64": 2.7, "F66–Au64": 3.29}, "imaginary_wavenumber_per_cm": 76, "bonded_neighbours_Å": {"Au64": "W65 2.70, 9 Au at 2.88 to 3.02", "W65": "F68 1.84, F67 1.85, F70 1.86, F71 1.86, F69 1.88, Au64 2.70", "F66": "Au59 2.28, Au63 2.30"}, "bader_charges_e": {"Au64": -0.2, "W65": 3.03, "F66": -0.67, "sum over the atoms from the gas": -0.67}, "work_function_eV": 5.81, "dipole_e_Å": -0.35, "other_bonds_since_the_reactants": "Au59–F66 and Au63–F66 formed"}, {"state": "the path's end", "is": "a minimum", "energy_eV": 1.53, "lengths_Å": {"W65–F66": 3.78, "W65–Au64": 2.68, "F66–Au64": 3.58}, "bonded_neighbours_Å": {"Au64": "W65 2.68, 9 Au at 2.88 to 3.00", "W65": "F68 1.85, F67 1.85, F71 1.85, F70 1.86, F69 1.86, Au64 2.68", "F66": "Au59 2.32, Au63 2.34, Au58 2.36"}, "bader_charges_e": {"Au64": -0.23, "W65": 3.07, "F66": -0.66, "sum over the atoms from the gas": -0.64}, "work_function_eV": 5.73, "dipole_e_Å": -0.3, "other_bonds_since_the_reactants": "Au58–F66, Au59–F66 and Au63–F66 formed"}]}, "structures": {"about": "Positions in Å of the reacting groups and the atoms that hold them, with the vacuum along +z. The slab is periodic in its plane, so two bonded atoms may be printed a cell apart. The minima and saddles are r²SCAN+rVV10's.", "the path's start": "Au58 -1.46 -0.83 13.11; Au59 -2.92 1.68 13.09; Au63 -0.01 1.68 13.11; Au64 -1.46 4.19 13.08; W65 -2.68 3.58 17.11; F66 -2.02 2.24 16.01; F67 -3.34 4.93 18.18; F68 -3.43 2.32 18.21; F69 -4.22 3.63 16.09; F70 -1.12 3.54 18.09; F71 -1.93 4.85 15.98", "the saddle": "Au58 -1.46 -0.91 13.07; Au59 -3.09 1.75 13.06; Au63 0.17 1.74 13.07; Au64 -1.45 4.28 13.20; W65 -1.43 4.21 15.90; F66 -1.48 1.31 14.61; F67 -2.51 5.59 16.50; F68 -1.58 3.15 17.40; F69 -3.10 3.43 15.53; F70 0.18 3.30 15.74; F71 -0.26 5.66 15.83", "the path's end": "Au58 -1.45 -1.02 13.08; Au59 -3.10 1.77 13.07; Au63 0.18 1.76 13.07; Au64 -1.46 4.25 13.25; W65 -1.44 4.38 15.93; F66 -1.48 0.89 14.47; F67 -2.62 5.80 16.05; F68 -1.51 3.73 17.66; F69 -2.96 3.31 15.74; F70 0.03 3.26 15.80; F71 -0.19 5.75 15.95"}, "notes_on_the_results": {"doubts": ["The single point of the path's end has a force of 0.13 eV/Å, where the run that made its structure had 0.02."]}, "run_times": ["search for the step's paths with the learned potential PET-MAD and D3(BJ) (71 atoms): 1,442 s on 16 vCPUs (Intel Xeon).", "first guesses at the step's saddles with the learned potential PET-MAD and D3(BJ) (71 atoms): 214 s on 16 vCPUs (Intel Xeon).", "searches for saddles and their ends with a learned potential, and not DFT, 3 runs (71 atoms): 20 to 189 s each on one shared H100.", "turning groups about their bonds, with no energies: 2 s on 4 vCPUs (Intel Xeon).", "relaxations with a learned potential, and not DFT, 2 runs (71 atoms): 35 to 58 s each on one shared H100.", "checks of the proposed structures with the learned potential PET-MAD and D3(BJ) (71 atoms): 90 s on 8 vCPUs (AMD EPYC).", "r²SCAN+rVV10 relaxation in our DFT code, with the learned potential PET-MAD choosing the steps, 7 runs (64 to 71 atoms): 74 to 799 s each on 32 vCPUs (AMD EPYC, Intel Xeon).", "r²SCAN+rVV10 single point in our DFT code, with a search for lower electronic states, 10 runs (64 to 71 atoms): 575 to 2,421 s each on 32 vCPUs (AMD EPYC, Intel Xeon).", "r²SCAN+rVV10 relaxation of a molecule in our DFT code, with the learned potential PET-MAD choosing the steps (7 atoms): 19 s on 8 vCPUs (AMD EPYC).", "r²SCAN+rVV10 single point of a molecule in our DFT code, with a search for lower electronic states (7 atoms): 31 s on 8 vCPUs (AMD EPYC).", "r²SCAN+rVV10 search for saddles and their ends in our DFT code, with the learned potential PET-MAD choosing the steps (71 atoms): 6,760 s on 32 vCPUs (AMD EPYC).", "search for the lowest product with the learned potential PET-MAD and D3(BJ) (71 atoms): 378 s on 16 vCPUs (AMD EPYC).", "rev-vdW-DF2 single point of a molecule in our DFT code, with a search for lower electronic states (7 atoms): 14 s on 8 vCPUs (AMD EPYC).", "RPBE single point of a molecule in our DFT code, with a search for lower electronic states (7 atoms): 11 s on 8 vCPUs (AMD EPYC).", "rev-vdW-DF2 single point in our DFT code, with a search for lower electronic states (64 atoms): 266 s on 32 vCPUs (AMD EPYC).", "RPBE single point in our DFT code, with a search for lower electronic states (64 atoms): 220 s on 32 vCPUs (AMD EPYC).", "rev-vdW-DF2 single points on 3 structures in our DFT code, with a search for lower electronic states (71 atoms): 955 s on 32 vCPUs (AMD EPYC).", "RPBE single points on 3 structures in our DFT code, with a search for lower electronic states (71 atoms): 874 s on 32 vCPUs (AMD EPYC).", "r²SCAN+rVV10 force constants by finite differences in our DFT code, 4 runs (64 to 71 atoms): 502 to 7,203 s each on 32 vCPUs (AMD EPYC, Intel Xeon).", "r²SCAN+rVV10 force constants by finite differences in our DFT code (7 atoms): 131 s on 8 vCPUs (AMD EPYC)."]}